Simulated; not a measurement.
{"formula": "CaBi2O4", "space_group": "C2/c", "property": "point defect", "of": {"defect": "La on Ca's site", "site": ["Ca", "8f", 0.0469, 0.1007, 0.4188]}, "method": {"name": "r²SCAN supercell at one k-point, searched from several starting structures in PBEsol, corrected for its size, and set against HSE06's band edges", "program": "VASP 6.6.1, with our DFT code for the band edges and the permittivity, and pydefect 0.10.1 for the correction", "known_error": "Twenty donors' levels were 0.15 eV from measured ones on average, but the seven deeper than 0.1 eV were 0.4 off and the worst 1.4; formation energies were 0.5 eV off for Schottky and Frenkel pairs, nearly all in halides, and a like calculation of neutral oxygen vacancies was 0.8 eV off."}, "notes": ["Charges from +1 to −1 were calculated, in a supercell of 56 atoms whose images lie 10.2 Å apart. There, at one mean-value k-point, away from Γ, VASP relaxed eleven defect structures with PBEsol, and then, with r²SCAN, the best at each charge that the defect held. A relaxation stops, often at its first step in the second functional, once it is predicted to gain under 4 meV more in the first or 8 meV in the second, and that gain is counted. One that runs out of steps may have up to 50 meV left. The size correction (after Kumagai and Oba) uses a static permittivity of 8 to 23 by axis. Of two sites it is on the one that is lowest at a charge of +1, by 0.13 eV in PBEsol. Its other charges were started only there, and on another site its levels may differ.", "Where La has a partly filled d or f shell, its levels are less sure, since r²SCAN misplaces such a shell.", "Only the nearest neighbours are listed, so longer bonds may be left out. In such a compound of Bi, HSE06's gap may be too wide as well as too narrow, and the levels' depths err with it. The edges' error also passes into the formation energies of charged states, and of those with a shallow or localised carrier.", "The remaining notes are on the crystal's structure and ground state.", "With spin–orbit coupling a gap in r²SCAN is usually too narrow, so it needn't be nearer the real one than the gap without."], "caution": "Some of these results are doubtful; see the notes after them.", "structure": {"cell": {"a": 16.814, "b": 11.64, "c": 12.342, "beta": 125.02}, "sites": [["Ca", "8f", 0.0469, 0.1007, 0.4188], ["Ca", "8f", 0.2066, 0.2129, 0.3365], ["Bi", "8f", 0.0624, 0.4065, 0.4395], ["Bi", "8f", 0.0844, 0.26, 0.9888], ["Bi", "8f", 0.1472, 0.0976, 0.7683], ["Bi", "8f", 0.1911, 0.4618, 0.7844], ["O", "8f", 0.004, 0.1069, 0.9242], ["O", "8f", 0.0597, 0.3657, 0.6054], ["O", "8f", 0.0644, 0.2834, 0.1392], ["O", "8f", 0.1019, 0.062, 0.2844], ["O", "8f", 0.1452, 0.2722, 0.4532], ["O", "8f", 0.1873, 0.0826, 0.6356], ["O", "8f", 0.2002, 0.4899, 0.6216], ["O", "8f", 0.2239, 0.1844, 0.1595]], "relaxed_in": "r²SCAN", "starting_structure": "a calculated one from the Materials Project"}, "values": {"host_band_gap_eV": 3.67, "stable_charges": null, "transition_levels": [{"charges": "+1/0", "above_valence_band_eV": null, "below_conduction_band_eV": null}, {"charges": "0/-1", "above_valence_band_eV": null, "below_conduction_band_eV": null}], "formation_energy_with_fermi_level_at_valence_band_top_eV": {"+1": -2.21, "0": null, "-1": 4.55}, "formation_energy_with_fermi_level_in_mid_gap_eV": -0.38, "growth_for_these_energies": {"favours_the_defect": "most", "chemical_potentials_from_elements_at_0_K_eV": {"La": -6.45, "Ca": -4.57}, "in_equilibrium_with": ["elemental Bi", "solid La₃Bi₅O₁₂ (structure by analogy)"]}, "unpaired_electrons": {"+1": 0, "0": 1, "-1": 0}}, "ground_state": {"method": "r²SCAN", "program": "our DFT code", "energy_above_hull_meV_per_atom": 0, "magnetic_order": "none"}, "notes_on_the_results": {"notes": ["Aligned by the mean electrostatic potential, HSE06's valence-band top lies 0.49 eV below r²SCAN's, and its conduction-band bottom 0.18 eV above r²SCAN's, whose gap is 2.99 eV with the supercell's settings. These values leave out spin–orbit coupling, which narrows the ground state's gap by 0.12 eV. Unless it is said below, a deep level stays put while those edges move, so its depth changes by that edge's shift.", "The charges' crossing (+1/−1) lies 3.38 eV above the valence-band top.", "At a charge of +1, it has 7 O at 2.39 to 2.59 Å, where Ca had 7 O at 2.35 to 2.65 Å. At a charge of −1, it has 6 O at 2.40 to 2.54 Å, where Ca had 7 O at 2.35 to 2.65 Å (of which 1 O is now 3.85 Å away), and one O atom has moved 1.3 Å away from the defect's site. At a charge of 0 the defect has the localised electron. 45% of its orbital is on one Bi, with 11% on one O nearby. The Bi's 4 bonds to O, of 2.12 to 2.34 Å, change by between −0.06 and +0.40 Å. The Bi moves 0.22 Å relative to those neighbours.", "The following capture's numbers are only for information, and aren't settled, since the energy of one of its two charges isn't. At a charge of 0 the defect can capture a hole from the valence-band top, which frees 3.35 eV. The atoms then move, by 3.5 amu^½ Å in mass-weighted distance, and give 1.06 eV to phonons, so the emission peaks at 2.29 eV. Of that relaxation, 0.23 eV is the correction for the cell's size, mostly for the ions' polarisation beyond it. The motion and its forces are only those within the cell. By the forces that set off that motion, the phonons' mean energy is 41 meV, and so the Huang–Rhys factor is 26. That makes the band 0.49 eV wide at half its height in the cold, and 0.60 eV at 300 K. The two states' parabolas cross 1.2 eV up, which is the classical barrier to capture without light. Any error in HSE06's gap passes into these energies.", "At a charge of 0 the electron is loosely trapped. In our tests such ones came out up to 1.1 eV deeper than in HSE06, so that charge's energy and levels aren't settled.", "These numbers aren't settled, and are only for information. The charges that came out stable are +1, 0 and −1. With the Fermi level at the valence-band top, the formation energy came out at 1.14 eV at a charge of 0. A localised carrier's energy is from an orbital of the distorted cell without it, and moves with its band edge from r²SCAN to HSE06. Counted from the valence-band top, the runs put the level (+1/0) at 3.35 eV and the level (0/−1) at 3.41 eV.", "O₂ is taken as no richer than at 1000 K and 1 bar, and all else is at 0 K. With the Fermi level less than 2.21 eV above the valence-band top its energy is below zero, so it would form until it had pushed the Fermi level back.", "The remaining notes are on the crystal's structure and ground state.", "Learned potentials relaxed some other structures of this formula and put them higher, and DFT didn't calculate them, so one may still be lower.", "The ground state's band edges weren't searched for again with spin–orbit coupling, so its gap with that may be too wide.", "Without spin–orbit coupling, a wide gap in r²SCAN of an oxide of Bi is typically within about 10% of the measured edge of absorption."]}, "run_times": {"this_property": ["Our DFT code, r²SCAN single point (56 atoms, 12 k-points): 10 s on 16 vCPUs (AMD EPYC).", "Our DFT code, HSE06 single point with band energies (56 atoms, 9 k-points, bands at 1 k-point): 4.9 min on 32 vCPUs (AMD EPYC).", "Our DFT code, r²SCAN single point with band energies (56 atoms, 3×3×3 k-mesh, bands at 4 k-points): 23 s on 16 vCPUs (AMD EPYC).", "Our DFT code, r²SCAN DFPT Γ-point phonons, permittivity and Born charges with their ground state (56 atoms, 12 k-points, further k-points of its own for the field's response): 6.2 min on 16 vCPUs (AMD EPYC).", "pydefect, finite-size charge corrections, 13 runs: 2 to 3 s each on 4 vCPUs, summing to 29 s.", "Its runs, timed or not, include those on the perfect crystal, and any on an element, but not those behind its hull of competing phases."]}}